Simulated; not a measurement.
{"subject": "Diffusion of Br along the coincidence interface of Rh(111) with O-terminated α-quartz SiO2(0001)", "series": ["Solutes and the host's own atoms diffusing along the coincidence interface of Rh(111) with O-terminated α-quartz SiO2(0001), in which the moving element changes", "Diffusion of Br along interfaces of Rh (fcc), in which the liner or cap changes"], "method": "Plane-wave PAW r²SCAN, at a cutoff of 540 eV, with no spin–orbit coupling, zero-point energy, tunnelling or entropy. The periodic cell has 160 sites and one defect, 9.7 Å from its images. Its size is fixed, as are the atoms at its second interface, 14.8 Å away through the Rh and 11.1 Å on the other side. The perfect crystal's cell has 108 sites, and meshes that are about as dense. A learned potential proposed the defect's forms and the hops between them, some of several atoms at once, from 4.5 Å into the Rh, where heights are negative, to 1.0 Å beyond the interface. The guest wasn't tried on the sites of the SiO2 or inside that, where it may lie lower. An optimiser of ours then relaxed on r²SCAN's forces the forms that might be lowest, and the forms and saddles of the lowest routes, aiming at 0.03 eV/Å, on 6 k-points and with a Gaussian smearing of 0.25 eV. Those runs had no spin. It passed by those of the host's hops that the potential, corrected by the case's DFT results, put about 0.3 eV or more under their route's top. Hops in which atoms pass from site to site in a ring round the cell were left out. Each relaxed hop was traced from end to end, in steps that move no atom by more than about 1 Å, so a short one may have no points but its ends and its top. No frequencies were calculated. Each energy is a single point on 28 k-points, with a search for lower electronic states, extrapolated from a smearing of 0.15 eV. There the program solves a few k-points and interpolates to the rest, and the search's trials take a coarser mesh. The other methods are such single points on r²SCAN's deciding structures, on 28 k-points, scaled to their own volume of Rh: PBEsol (510 eV, lengths × 0.9943) and RPBE (510 eV, lengths × 1.0142). Lengths, charges and moments are r²SCAN's. A route is a chain of hops that carries Br on without end, at least partly along the named direction, and its migration barrier is its highest point over that defect's lowest form. A guest and its vacancy or extra atom travel together, within about half the cell's width, so routes on which they part are left out. Each activation energy counts from the lowest state in its own cell, so where the interface binds the mover it can have a higher one than the crystal and still carry more. An activation energy adds the cost of forming that defect from the lowest state of Br in the same cell, with the host's atoms taken from or given to the perfect crystal.", "known_errors": "In random cases without a gap, a second search, twice as hard and on another potential, changed the easiest direction's value by 0.03 eV on average (2% of the mean value), and by over 0.1 eV in 4 of 32, and the other direction's by 0.02 eV on average (1% of the mean value), and by over 0.1 eV in 3 of 32. In tests, mostly of metals' grain boundaries, a new search in a cell of about twice the area changed the easiest direction's value by 0.15 eV on average (8% of the mean value), and by over 0.1 eV in 7 of 12, and the other direction's by 0.13 eV on average (6% of the mean value), and by over 0.1 eV in 3 of 11. One ordered boundary or interface at 0 K isn't a real one, which is more disordered and has many routes.", "lab_check": "This sort missed its lab check, of activation energies along wires' interfaces. Differences between liners or caps were off by 0.39 eV, or 128% of their measured size. Real liners and caps are often amorphous, and ours are crystals.", "clean_interface": {"method": "r²SCAN", "surface_cells_of_wire_and_partner": [13, 4], "angle_between_their_shortest_lattice_vectors_deg": 13.9, "wire_strain_percent": 0, "partner_principal_strains_percent": [-1.5, -1.5], "wire_thickness_A": 14.8, "partner_thickness_A": 11.1, "wire_atoms_in_a_full_layer": 13, "wire_atoms_added_at_the_interface": 1, "wires_outer_layers": [{"atoms": 1, "spacing_from_the_partners_first_layer_A": -0.61}, {"atoms": 13, "spacing_from_the_partners_first_layer_A": 1.71}], "pairs_across_the_interface": {"Rh-O": {"shortest_A": 1.97, "within_2.5_A": {"pairs_per_nm2": 20.9, "mean_A": 2.13}}, "Rh-Si": {"shortest_A": 2.73, "within_3.04_A": {"pairs_per_nm2": 3.7, "mean_A": 2.9}}}, "work_of_parting_one_layer_within_the_wire_J_m2": 4.72, "found_by": "learned potentials' searches over translations and the number of the wire's atoms, with the lowest forms relaxed in r²SCAN. The orientation and termination were chosen, and the interface was kept sharp."}, "doubts": ["Some of these results are doubtful; see the notes after them."], "in_the_perfect_crystal": [{"defect": "Br on a site", "searched": {"PET-MAD": {"starts": 5, "forms": 1}, "r²SCAN": {"forms": 1}}, "forms": [{"form": "A", "Br": {"neighbours_A": {"Rh": [2.59, 2.61, 2.62, 2.64, 2.72, 2.74, 2.77, 2.78, 2.86, 2.87, 2.89, 2.91]}, "next_atom_beyond_those_A": 3.6, "Voronoi_volume_A3": 14.6, "from_the_nearest_Rh_site_A": 0.21, "Bader_charge_e": -0.17}, "over_the_lowest_form_eV": {"r²SCAN": 0.0}}], "lowest_form_over_the_lowest_state_of_Br_here_eV": {"r²SCAN": 0.0, "PBEsol": 0.0, "RPBE": 0.0}}, {"defect": "Br in place of Rh, with one Rh vacancy", "searched": {"PET-MAD": {"starts": 20, "forms": 5, "paths": 10}, "r²SCAN": {"forms": 2, "paths": 2, "further_tops_looked_at": 1}}, "forms": [{"form": "A", "Br": {"neighbours_A": {"Rh": [2.46, 2.46, 2.46, 2.47]}, "next_atom_beyond_those_A": 2.85, "Voronoi_volume_A3": 17.0, "from_the_nearest_Rh_site_A": 0.76, "Bader_charge_e": -0.17}, "emptiest_Rh_site_before_it_was_emptied": {"neighbours_A": {"Rh": [2.69, 2.69, 2.69, 2.69, 2.69, 2.69, 2.69, 2.69, 2.69, 2.69, 2.69, 2.69]}, "next_atom_beyond_those_A": 3.8, "Voronoi_volume_A3": 13.7}, "nearest_atom_to_that_site_now_A": 1.93, "Br_to_that_A": 1.93, "over_the_lowest_form_eV": {"r²SCAN": 0.0}}, {"form": "B", "Br": {"neighbours_A": {"Rh": [2.57, 2.57, 2.6, 2.61, 2.75, 2.75, 2.76, 2.76, 2.93, 2.93, 2.94, 2.94]}, "next_atom_beyond_those_A": 3.53, "Voronoi_volume_A3": 14.7, "from_the_nearest_Rh_site_A": 0.27, "Bader_charge_e": -0.17}, "emptiest_Rh_site_before_it_was_emptied": {"neighbours_A": {"Rh": [2.69, 2.69, 2.69, 2.69, 2.69, 2.69, 2.69, 2.69, 2.69, 2.69, 2.69, 2.69]}, "next_atom_beyond_those_A": 3.8, "Voronoi_volume_A3": 13.7}, "nearest_atom_to_that_site_now_A": 2.58, "Br_to_that_A": 4.43, "over_the_lowest_form_eV": {"r²SCAN": 1.02}}], "lowest_form_over_the_lowest_state_of_Br_here_eV": {"r²SCAN": 0.7, "PBEsol": 1.06, "RPBE": 0.72}, "main_hops": [{"hop": 1, "between_forms": ["A", "A"], "atoms_that_move_A": [["Br", 1.16]], "Br_at_the_top": {"neighbours_A": {"Rh": [2.42, 2.42, 2.42, 2.42]}, "next_atom_beyond_those_A": 3.04, "Voronoi_volume_A3": 17.6, "Bader_charge_e": -0.19}, "top_over_its_two_ends_eV": {"r²SCAN": [0.11, 0.11]}, "top_over_the_lowest_form_eV": {"r²SCAN": 0.11}}, {"hop": 2, "between_forms": ["A", "B"], "atoms_that_move_A": [["Rh", 2.56]], "Rh_at_the_top": {"neighbours_A": {"Rh": [2.43, 2.46, 2.48, 2.51, 2.78, 2.89, 2.97, 3.06], "Br": [2.99]}, "next_atom_beyond_those_A": 3.4, "Voronoi_volume_A3": 16.8, "Bader_charge_e": 0.08}, "top_over_its_two_ends_eV": {"r²SCAN": [2.19, 1.17]}, "top_over_the_lowest_form_eV": {"r²SCAN": 2.19}}], "lowest_route_in_any_direction": {"hops_in_a_repeat": 7, "repeat_A": 2.69, "highest_hop": 2, "migration_barrier_eV": {"r²SCAN": 2.19, "PBEsol": 2.26, "RPBE": 2.0}}}, {"defect": "Br as an interstitial, or on a site beside an interstitial Rh atom", "not_calculated": "The learned potential put this defect's forms, and any routes that it found, over 1 eV above another's."}], "at_the_interface": [{"defect": "Br on a site", "searched": {"PET-MAD": {"starts": 42, "forms": 27}, "r²SCAN": {"forms": 1}}, "forms": [{"form": "A", "Br": {"height_A": -0.27, "neighbours_A": {"Rh": [2.46, 2.49]}, "next_atom_beyond_those_A": 2.78, "Voronoi_volume_A3": 17.7, "from_the_nearest_Rh_site_A": 0.81, "Bader_charge_e": -0.19}, "host_atoms_well_off_their_sites": 1, "over_the_lowest_form_eV": {"r²SCAN": 0.0}}], "lowest_form_over_the_lowest_state_of_Br_here_eV": {"r²SCAN": 0.38, "PBEsol": 0.29, "RPBE": 0.52}}, {"defect": "Br in place of Rh, with one Rh vacancy", "searched": {"PET-MAD": {"starts": 292, "forms": 287, "paths": 582}, "r²SCAN": {"forms": 28, "paths": 14, "further_tops_looked_at": 5}}, "forms": [{"form": "A", "Br": {"height_A": -0.6, "neighbours_A": {"Rh": [2.43, 2.57, 2.59]}, "next_atom_beyond_those_A": 2.96, "Voronoi_volume_A3": 19.8, "from_the_nearest_Rh_site_A": 0.96, "Bader_charge_e": -0.22}, "emptiest_Rh_site_before_it_was_emptied": {"height_A": -1.03, "neighbours_A": {"O": [2.17, 2.79], "Rh": [2.56, 2.61, 2.63, 2.64, 2.65, 2.68, 2.69, 2.71, 2.79], "Si": [3.04]}, "next_atom_beyond_those_A": 3.39, "Voronoi_volume_A3": 13.6}, "nearest_atom_to_that_site_now_A": 1.83, "Br_to_that_A": 1.83, "host_atoms_well_off_their_sites": 1, "over_the_lowest_form_eV": {"r²SCAN": 0.0}}, {"form": "B", "Br": {"height_A": -0.95, "neighbours_A": {"Rh": [2.46, 2.48, 2.61, 2.71, 3.03, 3.06], "O": [2.87, 2.94, 2.94]}, "next_atom_beyond_those_A": 3.13, "Voronoi_volume_A3": 18.2, "from_the_nearest_Rh_site_A": 0.74, "Bader_charge_e": -0.15}, "emptiest_Rh_site_before_it_was_emptied": {"height_A": -0.96, "neighbours_A": {"O": [2.27, 3.02], "Rh": [2.61, 2.63, 2.64, 2.65, 2.66, 2.68, 2.71, 2.72, 2.75]}, "next_atom_beyond_those_A": 3.48, "Voronoi_volume_A3": 14.5}, "nearest_atom_to_that_site_now_A": 1.96, "Br_to_that_A": 1.96, "host_atoms_well_off_their_sites": 1, "over_the_lowest_form_eV": {"r²SCAN": 1.23}}, {"form": "C", "Br": {"height_A": -1.08, "neighbours_A": {"Rh": [2.47, 2.52, 2.55, 2.57, 2.72, 2.78, 3.02, 3.08], "O": [2.68, 2.8, 3.07]}, "next_atom_beyond_those_A": 3.31, "Voronoi_volume_A3": 15.5, "from_the_nearest_Rh_site_A": 0.38, "Bader_charge_e": -0.1}, "emptiest_Rh_site_before_it_was_emptied": {"height_A": -1.03, "neighbours_A": {"O": [2.17, 2.79], "Rh": [2.56, 2.61, 2.63, 2.64, 2.65, 2.68, 2.69, 2.71, 2.79], "Si": [3.04]}, "next_atom_beyond_those_A": 3.39, "Voronoi_volume_A3": 13.6}, "nearest_atom_to_that_site_now_A": 2.31, "Br_to_that_A": 2.8, "host_atoms_well_off_their_sites": 1, "over_the_lowest_form_eV": {"r²SCAN": 1.58}}, {"form": "D", "Br": {"height_A": -0.98, "neighbours_A": {"Rh": [2.45, 2.47, 2.55, 2.81, 2.92, 2.96], "O": [2.73, 2.94, 3.03]}, "next_atom_beyond_those_A": 3.12, "Voronoi_volume_A3": 17.8, "from_the_nearest_Rh_site_A": 0.44, "Bader_charge_e": -0.13}, "emptiest_Rh_site_before_it_was_emptied": {"height_A": -0.92, "neighbours_A": {"O": [2.27], "Rh": [2.61, 2.65, 2.67, 2.67, 2.68, 2.7, 2.71, 2.73, 2.77]}, "next_atom_beyond_those_A": 3.11, "Voronoi_volume_A3": 14.8}, "nearest_atom_to_that_site_now_A": 2.46, "Br_to_that_A": 2.46, "host_atoms_well_off_their_sites": 4, "over_the_lowest_form_eV": {"r²SCAN": 1.7}}, {"form": "E", "Br": {"height_A": -1.07, "neighbours_A": {"Rh": [2.57, 2.63, 2.63, 2.66, 2.68, 2.79, 2.82, 2.87], "O": [2.73, 2.84, 3.11]}, "next_atom_beyond_those_A": 3.45, "Voronoi_volume_A3": 16.1, "from_the_nearest_Rh_site_A": 0.13, "Bader_charge_e": -0.17}, "emptiest_Rh_site_before_it_was_emptied": {"height_A": -0.73, "neighbours_A": {"O": [2.08, 2.11]}, "next_atom_beyond_those_A": 2.65, "Voronoi_volume_A3": 13.0}, "nearest_atom_to_that_site_now_A": 1.95, "Br_to_that_A": 2.79, "host_atoms_well_off_their_sites": 3, "over_the_lowest_form_eV": {"r²SCAN": 2.03}}], "lowest_form_over_the_lowest_state_of_Br_here_eV": {"r²SCAN": 0.0, "PBEsol": 0.0, "RPBE": 0.0}, "main_hops": [{"hop": 1, "between_forms": ["B", "D"], "atoms_that_move_A": [["Rh", 2.75], ["Rh", 2.37], ["Br", 1.13], ["O", 0.91], ["O", 0.83]], "Br_at_the_top": {"height_A": -1.06, "neighbours_A": {"Rh": [2.5, 2.57, 2.63, 2.78, 2.92, 2.96, 3.01, 3.12], "O": [2.77, 3.01, 3.24]}, "next_atom_beyond_those_A": 3.57, "Voronoi_volume_A3": 18.3, "Bader_charge_e": -0.18, "moment_muB": 0.02}, "top_over_its_two_ends_eV": {"r²SCAN": [1.44, 0.97]}, "top_over_the_lowest_form_eV": {"r²SCAN": 2.67}}, {"hop": 2, "between_forms": ["E", "C"], "atoms_that_move_A": [["Rh", 2.65], ["O", 0.85]], "Rh_at_the_top": {"height_A": -0.54, "neighbours_A": {"O": [2.03, 2.04]}, "next_atom_beyond_those_A": 2.39, "Voronoi_volume_A3": 15.7, "Bader_charge_e": 0.6}, "top_over_its_two_ends_eV": {"r²SCAN": [0.76, 1.21]}, "top_over_the_lowest_form_eV": {"r²SCAN": 2.78}}], "lowest_route_along_[-101]": {"hops_in_a_repeat": 25, "repeat_A": {"[-101]": 6.72, "[1-21]": 6.98}, "highest_hop": 2, "migration_barrier_eV": {"r²SCAN": 2.78, "PBEsol": 2.93, "RPBE": 2.49}}, "lowest_route_along_[1-21]": {"hops_in_a_repeat": 25, "repeat_A": {"[-101]": 6.72, "[1-21]": 6.98}, "highest_hop": 2, "migration_barrier_eV": {"r²SCAN": 2.78, "PBEsol": 2.93, "RPBE": 2.49}}}, {"defect": "Br as an interstitial, or on a site beside an interstitial Rh atom", "searched": {"PET-MAD": {"starts": 317, "forms": 144, "paths": 400}, "r²SCAN": {"forms": 13, "paths": 5, "further_tops_looked_at": 15}}, "forms": [{"form": "A", "Br": {"height_A": 0.61, "neighbours_A": {"Rh": [2.34, 2.35, 2.42], "O": [2.45, 2.69, 2.71, 2.76]}, "next_atom_beyond_those_A": 3.13, "Voronoi_volume_A3": 14.6, "from_the_nearest_Rh_site_A": 2.06, "Bader_charge_e": 0.03}, "host_atoms_well_off_their_sites": 2, "over_the_lowest_form_eV": {"r²SCAN": 0.0}}, {"form": "B", "Br": {"height_A": 1.05, "neighbours_A": {"O": [1.95, 2.09], "Rh": [2.34]}, "next_atom_beyond_those_A": 2.74, "Voronoi_volume_A3": 14.0, "from_the_nearest_Rh_site_A": 2.25, "Bader_charge_e": 0.48}, "host_atoms_well_off_their_sites": 3, "over_the_lowest_form_eV": {"r²SCAN": 1.55}}, {"form": "C", "Br": {"height_A": 0.59, "neighbours_A": {"Rh": [2.28, 2.37, 2.45], "O": [2.46, 2.69, 2.82], "Si": [2.79]}, "next_atom_beyond_those_A": 2.91, "Voronoi_volume_A3": 14.4, "from_the_nearest_Rh_site_A": 1.89, "Bader_charge_e": -0.01}, "host_atoms_well_off_their_sites": 5, "over_the_lowest_form_eV": {"r²SCAN": 1.74}}], "lowest_form_over_the_lowest_state_of_Br_here_eV": {"r²SCAN": 1.26, "PBEsol": 0.92, "RPBE": 1.34}, "main_hops": [{"hop": 1, "between_forms": ["C", "B"], "atoms_that_move_A": [["Br", 2.25], ["O", 0.8]], "Br_at_the_top": {"height_A": 0.64, "neighbours_A": {"Rh": [2.26, 2.43, 2.47], "O": [2.52, 2.65, 2.73, 2.9, 2.93], "Si": [2.89]}, "next_atom_beyond_those_A": 2.96, "Voronoi_volume_A3": 14.6, "Bader_charge_e": -0.02}, "top_over_its_two_ends_eV": {"r²SCAN": [0.22, 0.41]}, "top_over_the_lowest_form_eV": {"r²SCAN": 1.96}}], "lowest_route_along_[-101]": {"hops_in_a_repeat": 6, "repeat_A": {"[-101]": 6.72, "[1-21]": 6.98}, "highest_hop": 1, "migration_barrier_eV": {"r²SCAN": 1.96, "PBEsol": 2.04, "RPBE": 1.67}}, "lowest_route_along_[1-21]": {"hops_in_a_repeat": 6, "repeat_A": {"[-101]": 6.72, "[1-21]": 6.98}, "highest_hop": 1, "migration_barrier_eV": {"r²SCAN": 1.96, "PBEsol": 2.04, "RPBE": 1.67}}}], "result": {"in the perfect crystal": {"carried_in_r²SCAN_by": "Br in place of Rh, with one Rh vacancy", "activation_energy_eV": {"r²SCAN": 2.88, "PBEsol": 3.32, "RPBE": 2.72}}, "along [-101]": {"carried_in_r²SCAN_by": "Br in place of Rh, with one Rh vacancy", "activation_energy_eV": {"r²SCAN": 2.78, "PBEsol": 2.93, "RPBE": 2.49}}, "along [1-21]": {"carried_in_r²SCAN_by": "Br in place of Rh, with one Rh vacancy", "activation_energy_eV": {"r²SCAN": 2.78, "PBEsol": 2.93, "RPBE": 2.49}}, "segregation_energy_eV_negative_if_bound": {"r²SCAN": -3.19, "PBEsol": -2.86, "RPBE": -3.03}, "easiest_top_over_the_lowest_state_in_the_perfect_crystal_eV": {"r²SCAN": -0.41, "PBEsol": 0.07, "RPBE": -0.54}, "easiest_direction_less_the_perfect_crystal_eV": {"r²SCAN": -0.1, "PBEsol": -0.39, "RPBE": -0.23}, "agreement": "The methods agree on the sign. In r²SCAN, PBEsol and RPBE the activation energy is lower along the interface. They span 0.29 eV, or 74% of the largest.", "with_the_segregation_energy_counted": {"about": "That difference plus the segregation energy is the change in the activation energy of the flux of Br, while it's dilute and in equilibrium with the perfect crystal. A strongly bound one soon fills its sites, and then gains less.", "easiest_direction_less_the_perfect_crystal_eV": {"r²SCAN": -3.29, "PBEsol": -3.25, "RPBE": -3.26}, "agreement": "The methods agree on the sign. In r²SCAN, PBEsol and RPBE that flux has a lower activation energy along the interface. They span 0.04 eV, or 1% of the largest."}, "log10_rates": {"about": "The common logarithm of (kT/h) exp(−E/kT), per second, with that activation energy as E. The prefactor is assumed, and entropies and correlation are left out, so it may be off by a few powers of ten.", "at_100_C": {"easiest direction": {"r²SCAN": -24.7, "PBEsol": -26.7, "RPBE": -20.7, "spread": 6.0}, "perfect crystal": {"r²SCAN": -26.0, "PBEsol": -31.9, "RPBE": -23.8, "spread": 8.1}}, "at_400_C": {"easiest direction": {"r²SCAN": -7.7, "PBEsol": -8.8, "RPBE": -5.5, "spread": 3.3}, "perfect crystal": {"r²SCAN": -8.4, "PBEsol": -11.7, "RPBE": -7.2, "spread": 4.5}}}}, "structures": {"of": "Br in place of Rh, with one Rh vacancy, at the interface, relaxed in r²SCAN", "cell_A": [[9.4058, 2.3273, 0.0], [-6.7184, 6.982, 0.0], [1.2485, 0.1723, 25.9086]], "interface_at_z_A": 12.95, "symbols": "Si Si Si Si O O O O O O O O Rh Rh Rh Rh Rh Rh Rh Rh Rh Rh Rh Rh Rh O O O O O O O O Si Si Si Si O O O O O O O O Si Si Si Si O O O O O O O O Si Si Si Si O O O O O O O O Si Si Si Si O O O O O O O O Rh Rh Rh Rh Rh Rh Rh Rh Rh Rh Rh Rh Rh Rh Rh Rh Rh Rh Rh Rh Rh Rh Rh Rh Rh Rh Rh Rh Rh Rh Rh Rh Rh Rh Rh Rh Rh Rh Rh Rh Rh Rh Rh Rh Rh Rh Rh Rh Rh Rh Rh Rh Rh Rh Rh Rh Rh Rh Rh Rh Rh Rh Rh Rh Rh Rh Rh Rh Rh Rh Rh Rh Rh Rh Rh Rh Rh Br", "lowest_form_A": [[6.76, 2.8, 22.11], [3.54, 5.82, 22.06], [2.09, 1.31, 22.21], [-1.37, 5.14, 22.06], [6.55, 1.61, 23.21], [3.37, 4.38, 22.75], [-4.51, 6.91, 23.08], [-1.42, 3.8, 22.94], [-1.53, 6.42, 23.09], [1.36, 2.38, 23.24], [3.61, 6.9, 23.31], [6.4, 4.16, 22.87], [-2.98, 6.44, 24.56], [2.43, 1.87, 24.94], [1.06, 4.14, 24.84], [-0.33, 6.39, 24.82], [5.12, 1.81, 24.82], [3.71, 4.15, 24.73], [2.33, 6.46, 24.86], [1.05, 8.77, 24.84], [6.4, 4.16, 24.82], [5.03, 6.44, 24.83], [3.72, 8.83, 24.82], [-0.25, 1.8, 24.83], [-1.66, 4.07, 24.86], [5.31, 1.42, 13.75], [1.16, 4.08, 13.78], [9.47, 1.84, 13.96], [5.48, 6.0, 13.62], [0.46, 6.59, 14.13], [4.02, 3.66, 13.62], [-3.64, 6.22, 14.23], [8.04, 4.12, 13.93], [1.2, 5.33, 14.83], [4.5, 2.53, 14.67], [-3.58, 4.7, 14.82], [8.94, 3.1, 14.81], [5.54, 3.2, 15.71], [2.68, 5.81, 15.28], [0.76, 1.61, 15.46], [-1.97, 4.71, 15.3], [0.45, 4.89, 16.2], [3.36, 1.77, 15.54], [5.04, 6.55, 16.13], [8.07, 2.53, 16.07], [6.63, 2.59, 16.74], [3.55, 6.11, 16.61], [2.03, 1.52, 16.44], [-1.05, 4.63, 16.7], [-0.54, 8.08, 17.17], [3.56, 4.78, 17.51], [-4.74, 7.08, 17.23], [-1.25, 3.18, 17.32], [-1.48, 5.77, 17.77], [1.98, 2.67, 17.57], [3.03, 7.34, 17.51], [6.65, 3.51, 18.07], [-0.96, 7.17, 18.43], [2.64, 3.84, 18.45], [3.79, 8.54, 18.28], [7.33, 4.88, 18.57], [-2.15, 7.85, 19.28], [1.44, 4.65, 19.14], [9.32, 2.4, 19.0], [6.19, 5.92, 18.98], [0.31, 6.95, 19.41], [3.59, 3.27, 19.61], [4.76, 8.01, 19.45], [-1.08, 2.31, 19.82], [1.06, 5.78, 20.23], [4.37, 2.08, 20.35], [5.68, 6.9, 20.15], [9.11, 3.31, 20.32], [5.82, 2.59, 20.82], [2.36, 6.29, 21.04], [1.18, 1.3, 20.88], [-2.49, 5.28, 20.9], [0.07, 5.18, 21.34], [3.57, 1.62, 21.67], [4.89, 6.0, 21.22], [8.27, 2.65, 21.53], [-2.92, 5.53, 1.06], [2.51, 0.87, 1.05], [1.16, 3.21, 1.11], [-0.21, 5.52, 1.03], [-1.54, 7.84, 1.12], [3.83, 3.2, 1.04], [2.48, 5.52, 1.12], [1.16, 7.87, 1.05], [6.52, 3.21, 1.04], [5.14, 5.53, 1.05], [3.85, 7.86, 1.06], [-0.19, 0.86, 1.11], [-1.56, 3.2, 1.11], [-1.55, 4.73, 3.28], [-2.87, 7.06, 3.29], [2.49, 2.41, 3.26], [1.14, 4.74, 3.28], [-0.2, 7.06, 3.26], [5.18, 2.41, 3.28], [3.84, 4.73, 3.26], [2.49, 7.06, 3.29], [7.86, 2.4, 3.25], [6.52, 4.73, 3.27], [-4.23, 4.75, 3.25], [-5.57, 7.06, 3.26], [-0.2, 2.41, 3.28], [-0.18, 3.96, 5.47], [-1.53, 6.29, 5.46], [3.84, 1.64, 5.48], [2.5, 3.97, 5.47], [1.16, 6.3, 5.47], [6.52, 1.64, 5.46], [5.17, 3.96, 5.47], [3.83, 6.3, 5.48], [2.49, 8.62, 5.47], [7.86, 3.95, 5.47], [-2.88, 3.96, 5.48], [-4.23, 6.3, 5.46], [1.15, 1.64, 5.47], [1.14, 3.2, 7.69], [-0.18, 5.53, 7.64], [-1.54, 7.85, 7.68], [3.82, 3.18, 7.7], [2.49, 5.51, 7.71], [1.16, 7.85, 7.66], [6.53, 3.19, 7.66], [5.18, 5.51, 7.64], [3.83, 7.84, 7.67], [-0.18, 0.87, 7.66], [-1.52, 3.19, 7.65], [-2.88, 5.51, 7.65], [2.49, 0.86, 7.68], [2.49, 2.37, 9.92], [1.18, 4.74, 9.9], [-0.19, 7.08, 9.81], [5.16, 2.41, 9.86], [3.82, 4.74, 9.86], [2.51, 7.06, 9.94], [7.86, 2.39, 9.91], [6.53, 4.71, 9.84], [5.2, 7.06, 9.81], [-5.57, 7.04, 9.86], [-0.21, 2.39, 9.87], [-1.5, 4.7, 9.84], [-2.88, 7.08, 9.83], [2.55, 4.18, 12.22], [1.1, 6.43, 12.07], [6.39, 1.67, 12.0], [5.2, 3.97, 11.93], [3.91, 6.39, 12.03], [2.48, 8.64, 12.04], [7.86, 3.97, 12.0], [-2.82, 3.98, 11.93], [-4.15, 6.28, 12.04], [-0.17, 4.04, 12.04], [-1.53, 6.26, 11.88], [-1.58, 6.53, 14.31], [2.05, 1.64, 12.35]], "top_of_the_easiest_route_A": [[6.76, 2.8, 22.11], [3.54, 5.82, 22.06], [2.09, 1.31, 22.21], [-1.37, 5.14, 22.06], [6.55, 1.61, 23.21], [3.37, 4.38, 22.75], [-4.51, 6.91, 23.08], [-1.42, 3.8, 22.94], [-1.53, 6.42, 23.09], [1.36, 2.38, 23.24], [3.61, 6.9, 23.31], [6.4, 4.16, 22.87], [-2.98, 6.44, 24.56], [2.43, 1.87, 24.94], [1.06, 4.14, 24.84], [-0.33, 6.39, 24.82], [5.12, 1.81, 24.82], [3.71, 4.15, 24.73], [2.33, 6.46, 24.86], [1.05, 8.77, 24.84], [6.4, 4.16, 24.82], [5.03, 6.44, 24.83], [3.72, 8.83, 24.82], [-0.25, 1.8, 24.83], [-1.66, 4.07, 24.86], [4.44, 1.46, 13.82], [0.96, 4.9, 13.54], [9.37, 1.82, 13.96], [5.44, 5.85, 13.55], [-0.06, 7.18, 14.42], [3.25, 3.53, 14.14], [-3.98, 6.08, 14.2], [8.11, 4.21, 13.97], [0.85, 5.87, 14.84], [4.11, 2.53, 15.05], [-3.8, 4.55, 14.79], [8.95, 3.13, 14.82], [5.49, 3.08, 15.67], [2.31, 6.3, 15.37], [0.84, 1.55, 15.47], [-2.23, 4.74, 15.36], [0.21, 5.03, 16.07], [3.39, 1.62, 16.18], [4.78, 6.36, 16.06], [8.07, 2.6, 16.09], [6.61, 2.58, 16.73], [3.29, 6.04, 16.61], [1.87, 1.38, 16.69], [-1.23, 4.7, 16.69], [-0.47, 8.07, 17.23], [3.18, 4.53, 17.2], [-4.97, 6.87, 17.3], [-1.3, 3.24, 17.31], [-1.6, 5.82, 17.8], [1.65, 2.46, 17.87], [3.0, 7.05, 17.83], [6.58, 3.56, 18.02], [-1.0, 7.19, 18.47], [2.46, 3.74, 18.44], [3.66, 8.38, 18.46], [7.29, 4.89, 18.55], [-2.2, 7.92, 19.26], [1.37, 4.67, 19.15], [9.2, 2.28, 19.1], [6.14, 5.93, 18.98], [0.22, 6.95, 19.49], [3.58, 3.34, 19.54], [4.72, 8.02, 19.61], [-1.11, 2.28, 19.78], [1.04, 5.79, 20.26], [4.35, 2.15, 20.33], [5.68, 6.88, 20.2], [9.08, 3.31, 20.34], [5.8, 2.63, 20.81], [2.38, 6.29, 21.02], [1.16, 1.3, 20.88], [-2.46, 5.27, 20.88], [0.1, 5.17, 21.4], [3.55, 1.67, 21.65], [4.92, 5.96, 21.26], [8.28, 2.67, 21.58], [-2.9, 5.52, 1.05], [2.53, 0.86, 1.04], [1.18, 3.2, 1.11], [-0.2, 5.51, 1.03], [-1.52, 7.83, 1.11], [3.85, 3.2, 1.03], [2.5, 5.51, 1.11], [1.18, 7.86, 1.05], [6.54, 3.21, 1.04], [5.17, 5.52, 1.05], [3.87, 7.85, 1.06], [-0.17, 0.85, 1.11], [-1.54, 3.2, 1.11], [-1.51, 4.72, 3.28], [-2.83, 7.05, 3.28], [2.54, 2.39, 3.25], [1.19, 4.73, 3.27], [-0.16, 7.04, 3.26], [5.23, 2.39, 3.28], [3.88, 4.72, 3.25], [2.53, 7.05, 3.28], [7.9, 2.39, 3.24], [6.56, 4.72, 3.27], [-4.19, 4.74, 3.24], [-5.53, 7.05, 3.25], [-0.16, 2.4, 3.28], [-0.14, 3.94, 5.47], [-1.47, 6.28, 5.47], [3.91, 1.62, 5.48], [2.56, 3.93, 5.45], [1.23, 6.28, 5.46], [6.59, 1.62, 5.46], [5.24, 3.94, 5.46], [3.9, 6.27, 5.44], [2.56, 8.6, 5.45], [7.92, 3.94, 5.46], [-2.83, 3.96, 5.46], [-4.16, 6.28, 5.46], [1.21, 1.61, 5.46], [1.24, 3.18, 7.62], [-0.1, 5.52, 7.62], [-1.44, 7.84, 7.73], [3.92, 3.16, 7.69], [2.58, 5.5, 7.64], [1.23, 7.83, 7.66], [6.61, 3.16, 7.67], [5.26, 5.49, 7.63], [3.93, 7.83, 7.64], [-0.11, 0.83, 7.64], [-1.45, 3.17, 7.64], [-2.78, 5.51, 7.66], [2.59, 0.85, 7.67], [2.59, 2.42, 9.88], [1.27, 4.7, 9.76], [-0.05, 7.04, 9.9], [5.28, 2.42, 9.93], [3.93, 4.72, 9.84], [2.63, 7.04, 9.86], [7.98, 2.37, 9.88], [6.64, 4.73, 9.79], [5.3, 7.05, 9.79], [-5.45, 7.02, 9.84], [-0.1, 2.41, 9.8], [-1.43, 4.71, 9.83], [-2.77, 7.07, 9.89], [1.56, 6.0, 11.94], [0.19, 8.06, 12.43], [3.35, 2.44, 12.41], [4.07, 6.3, 11.97], [2.67, 8.59, 12.01], [8.06, 4.03, 11.99], [-2.74, 3.98, 11.92], [-4.12, 6.32, 12.06], [1.18, 1.6, 11.89], [-0.01, 3.94, 11.97], [-1.44, 6.2, 11.94], [-2.04, 6.61, 14.35], [5.74, 3.26, 12.23]]}, "notes_on_the_results": {"doubts": ["For Br in place of Rh, with one Rh vacancy, at the interface: in this narrow cell it can travel through its periodic image, by a closed row of displaced atoms or by leaving a part of itself behind, which is no lone defect's route. Such forms, and the hops whose proposed paths do so, were set aside. ", "For Br as an interstitial, or on a site beside an interstitial Rh atom, at the interface: at its highest point in either direction the two sides have sheared by 0.4 Å, which one defect couldn't do to a wide interface, so that barrier may depend on the cell's width.", "For Br as an interstitial, or on a site beside an interstitial Rh atom, at the interface: the host can rebuild around it into a structure that is 0.94 eV lower in r²SCAN, at the relaxations' settings. That was set aside, so its forms here are only metastable, and a route through rebuilt ones might have a lower top."]}, "run_times": ["search for forms and paths on the learned potential PET-MAD, 29 runs (107 to 161 atoms): 2 to 2,392 s each on 8 vCPUs (AMD EPYC, Intel Xeon).", "search for forms and paths on the learned potential PET-MAD, 3 runs (159 to 161 atoms): 2,757 to 9,939 s each on 16 vCPUs (AMD EPYC).", "force constants on the learned potential PET-MAD, from which DFT's optimiser starts, 23 runs (159 to 161 atoms): 50 to 268 s each on 8 vCPUs (AMD EPYC, Intel Xeon).", "r²SCAN relaxations of forms, paths and saddles in the DFT code, 32 runs (159 to 161 atoms): 13 to 277 s each on one H100.", "r²SCAN single point, with a search for lower electronic states, in the DFT code, 18 runs (107 to 161 atoms): 40 to 87 s each on one H100.", "PBEsol stresses of the perfect crystal, for its lattice, in the DFT code (1 atoms): 6 s on 16 vCPUs (AMD EPYC).", "PBEsol single point, with a search for lower electronic states, in the DFT code, 10 runs (107 to 161 atoms): 22 to 35 s each on one H100.", "RPBE stresses of the perfect crystal, for its lattice, in the DFT code (1 atoms): 5 s on 16 vCPUs (AMD EPYC).", "RPBE single point, with a search for lower electronic states, in the DFT code, 9 runs (107 to 161 atoms): 24 to 49 s each on one H100.", "RPBE single point, with a search for lower electronic states, in the DFT code (160 atoms): 27 s on one H200.", "r²SCAN relaxations of forms, paths and saddles in the DFT code, 5 runs (107 to 108 atoms): 414 to 1,499 s each on 8 vCPUs (AMD EPYC 9755).", "r²SCAN single point, with a search for lower electronic states, in the DFT code (108 atoms): 37 s on one H200."]}